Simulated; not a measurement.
{"formula": "UNpO5", "space_group": "C2/c", "property": "electric field gradients and quadrupole couplings", "method": {"name": "r²SCAN+U (U = 1 eV on uranium and 1 eV on Np)", "program": "dft", "known_error": "In our tests on 74 crystals, none a known magnet or with a U, 83 quadrupole couplings lay typically 10% from the measured ones, but small ones can be far off, and in four salts with nearly degenerate d orbitals Fe's Mössbauer splittings were mostly 1.6 to 3 times too large."}, "notes": ["The gradients are for atoms at rest. Vzz is the tensor's principal value of largest size. A coupling is the size of eQVzz/h, for the isotope's tabulated quadrupole moment Q (Stone, IAEA, INDC(NDS)-0833, 2021). A site's number counts its element's sites in the structure's order.", "Spin–orbit coupling is left out, which can move the gradients at and beside U and Np. In our tests it moved some heavy elements' by next to nothing, and Bi's in Bi₂Se₃ by over half.", "The gradients are those of the magnetic state, whose order, uneven filling of the orbitals or slight distortion can give a site a gradient or an asymmetry that the structure's symmetry forbids. Where it makes a site's atoms differ, the largest is given. An NQR line leaves out the hyperfine field of that order, which would split it.", "The remaining notes are on the crystal's structure and ground state.", "The ground state's moments on uranium and neptunium are the spins alone, without the orbital moments that spin–orbit coupling brings. The real moments on uranium and neptunium, and their order, may be quite different, or they may vanish.", "In our tests on UO₂, CeO₂ and CeF₃, the gap in r²SCAN+U was about 1 to 3 eV too narrow (against the measured gaps in Chen and Kaltsoyannis, J. Phys. Chem. C 126, 11426, 2022; Lukens et al., Chemical Science, 2023; and Itoh et al., Journal of Luminescence, 2009).", "With spin–orbit coupling a gap in r²SCAN+U is usually too narrow, so it needn't be nearer the real one than the gap without.", "r²SCAN+U can choose the wrong magnetic order, or give one to a crystal that really has none."], "caution": "Some of these results are doubtful; see the notes after them.", "values": {"sites": {"U": {"Vzz_1e21_V_per_m2": null}, "Np": {"Vzz_1e21_V_per_m2": null}, "O1": {"Vzz_1e21_V_per_m2": -2.15, "asymmetry": 0.61, "Vzz_axis": "at 88° to its shortest bond (to Np)", "isotope": "17O", "quadrupole_coupling_size_MHz": 1.33, "highest_NQR_line_MHz": 0.376}, "O2": {"Vzz_1e21_V_per_m2": -3.32, "asymmetry": 0.44, "Vzz_axis": "at 89° to its shortest bond (to Np)", "isotope": "17O", "quadrupole_coupling_size_MHz": 2.06, "highest_NQR_line_MHz": 0.596}, "O3": {"Vzz_1e21_V_per_m2": 3.06, "asymmetry": 0.21, "Vzz_axis": "towards a neighbouring U", "isotope": "17O", "quadrupole_coupling_size_MHz": 1.89, "highest_NQR_line_MHz": 0.564}}}, "structure": {"cell": {"a": 9.289, "b": 6.673, "c": 8.087, "beta": 115.64}, "sites": [["U", "4e", 0, 0.4627, 0.25], ["Np", "4a", 0, 0, 0], ["O", "4e", 0, 0.1036, 0.25], ["O", "8f", 0.0082, 0.2972, 0.9655], ["O", "8f", 0.2281, 0.468, 0.3611]], "relaxed_in": "r²SCAN+U (U = 1 eV on uranium and 1 eV on Np)", "starting_structure": "a calculated one from the Alexandria database"}, "ground_state": {"method": "r²SCAN+U", "program": "dft", "energy_above_hull_meV_per_atom": 42, "magnetic_order": "antiferromagnetic"}, "notes_on_the_results": {"notes": ["In 10²¹ V/m², Vzz comes out as −11.3 (asymmetry 0.86) at U and −41.0 (asymmetry 0.51) at Np. That isn't given as a value, since the f shell may be partly filled, and this calculation can't be relied on for which of its orbitals are filled.", "By Löwdin's projections, O1's p orbital along the axis of Vzz holds 1.65 electrons, and the two across it 1.56 each on average; O2's p orbital along the axis of Vzz holds 1.65 electrons, and the two across it 1.54 each on average; O3's p orbital along the axis of Vzz holds 1.47 electrons, and the two across it 1.61 each on average. These counts move charge from anions to cations, so they compare only between sites with like neighbours, and to about 0.03 electron. In our tests an imbalance of under 0.2 electron followed the gradient poorly.", "Where the asymmetry is near 1, Vzz's sign and axis say little.", "The remaining notes are on the crystal's structure and ground state.", "The electrons with a U may settle in several states, and this is the lowest that a search found in this cell."]}, "run_times": {"this_property": ["r²SCAN+U single point with electric field gradients (28 atoms, 96 k-points, spin-polarised): 2.7 min on 16 vCPUs (Intel Xeon).", "r²SCAN+U single point (28 atoms, 96 k-points, spin-polarised): 3.4 min on 16 vCPUs (Intel Xeon).", "Together these used 97 vCPU-minutes."]}}